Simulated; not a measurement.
{"formula": "La4SnGeN", "space_group": "Cmcm", "property": "relaxed structure and formation energy", "method": {"name": "r²SCAN", "program": "dft", "known_error": "On alloys and other crystals with few anions or none in our tests, it missed measured formation enthalpies by 0.05 eV per atom and volumes by 1.5% on average. Its competing phases and elements may have used any of our builds. Put on one zero, their energies agreed within 0.13 meV per atom in nine of ten, but about one magnetic run in fifty ended in another state."}, "notes": ["A learned potential took the relaxation's first steps, and DFT finished it. No distortion of lower symmetry was looked for, except any that an order of spins or orbitals brings, so the crystal may be unstable against one.", "The values with spin–orbit coupling rest on a further run, with no atom moved and the spins started along c. All the others leave it out.", "The hull is built from a list of measured and predicted phases of these elements, in the same method. Most of those were relaxed by a learned potential and then loosely by DFT, which in a few left the potential's cell as it was.", "The states at the Fermi level are averaged over about 0.1 eV.", "A label such as La1 counts that element's sites, in the structure's order.", "Our list of phases has no other structure of this formula, so none was compared."], "caution": "Some of these results are doubtful; see the notes after them.", "structure": {"cell": {"a": 6.922, "b": 17.011, "c": 6.948}, "sites": [["La", "4c", 0, 0.0661, 0.25], ["La", "4c", 0, 0.4157, 0.25], ["La", "8d", 0.25, 0.25, 0], ["Sn", "4c", 0, 0.6096, 0.25], ["Ge", "4c", 0, 0.8855, 0.25], ["N", "4c", 0, 0.2722, 0.25]], "relaxed_in": "r²SCAN", "before_relaxation": {"source": "a calculated one from the Alexandria database", "space_group": "Cmcm", "cell": {"a": 6.911, "b": 17.056, "c": 6.946}, "sites": [["La", "4c", 0, 0.066, 0.25], ["La", "4c", 0, 0.4158, 0.25], ["La", "8d", 0.25, 0.25, 0], ["Sn", "4c", 0, 0.6096, 0.25], ["Ge", "4c", 0, 0.8851, 0.25], ["N", "4c", 0, 0.274, 0.25]]}}, "values": {"formation_energy_eV_per_atom": -1.044, "energy_above_hull_meV_per_atom": 66, "cohesive_energy_eV_per_atom": 4.99, "band_gap_eV": 0.0, "states_at_fermi_level_per_eV_per_atom": 0.5, "unenhanced_sommerfeld_coefficient_mJ_per_K2_per_mol_of_atoms": 1.18, "density_g_per_cm3": 6.18, "volume_Å3_per_atom": 29.22, "magnetic_order": "ferromagnetic", "kind_of_order_is_decided_in_this_method": false, "net_moment_μB_per_formula_unit": 0.42, "formation_energy_with_spin_orbit_eV_per_atom": -1.046, "band_gap_with_spin_orbit_eV": 0.0, "states_at_fermi_level_with_spin_orbit_per_eV_per_atom": 0.5, "dimensions_of_bonding": 3, "is_polar": false, "nearest_neighbours_Å": {"La–N": 2.44, "La–Ge": 3.07, "La–Sn": 3.3}, "neighbours": {"La1": "3 Ge (1 at 3.07 and 2 at 3.57 Å), 1 N at 3.51 Å, 2 Sn at 3.54 Å and 4 La at 3.97 Å", "La2": "1 N at 2.44 Å, 3 Sn (1 at 3.30 and 2 at 3.50 Å), 2 Ge at 3.50 Å and 4 La at 3.74 Å", "La3": "2 N at 2.48 Å (180° apart), 2 Ge at 3.37 Å, 2 Sn at 3.42 Å and 8 La at 3.46 to 3.97 Å", "Sn": "9 La at 3.30 to 3.54 Å", "Ge": "9 La at 3.07 to 3.57 Å", "N": "6 La (1 at 2.44, 4 at 2.48 and 1 at 3.51 Å) [NLa₅ square pyramid]"}, "lowest_mixture_of_other_formulas": [{"formula": "La3SnN", "space_group": "Pm-3m", "share_of_atoms": 0.357, "formation_energy_eV_per_atom": -1.145, "structure_is_from": "the Materials Project"}, {"formula": "La4Ge3", "space_group": "I-43d", "share_of_atoms": 0.333, "formation_energy_eV_per_atom": -0.974, "structure_is_by_analogy": true}, {"formula": "La6Sn3N2", "space_group": "I4/mmm", "share_of_atoms": 0.262, "formation_energy_eV_per_atom": -1.158, "structure_is_from": "Alexandria"}, {"formula": "LaN", "space_group": "I4mm", "share_of_atoms": 0.048, "formation_energy_eV_per_atom": -1.531, "structure_is_from": "our own calculations"}], "energy_above_that_mixture_meV_per_atom": 66}, "notes_on_the_results": {"notes": ["The formation energy is relative to double hcp La, grey Sn, diamond Ge and N₂ molecules.", "The LaN in the mixture lies 12 meV per atom below a measured form, which is in space group Fm-3m (COD 1537959).", "The magnetic order is undecided, since a rougher run with opposed spins, which are slight within the atomic spheres, ended near or below parallel spins and wasn't followed up. DFT often gives a metal weak moments that the real one lacks, so this one's may not be real."]}, "run_times": {"relaxation_and_ground_state": ["The learned potential PET-MAD, first guess at the structure, which DFT may not use (14 atoms): 10 s on 4 vCPUs (AMD EPYC).", "r²SCAN single point, 4 runs (14 atoms): from 20 s (90 k-points, light settings) to 33 s (36 k-points, spin-polarised) on 4 vCPUs (AMD EPYC), summing to 97 s.", "r²SCAN single point, 11 runs: from 13 s to 39 s (both of those: 14 atoms, 90 k-points, spin-polarised, light settings) on 16 vCPUs, summing to 3.7 min.", "r²SCAN relaxation (14 atoms, 120 k-points, 6 steps): 23 s on 16 vCPUs (AMD EPYC).", "r²SCAN single point with band energies (14 atoms, 200 k-points, bands at 128 k-points, spin-polarised): 66 s on 16 vCPUs (AMD EPYC).", "r²SCAN single point with density of states (14 atoms, 75 k-points, 600-point k-mesh for the density of states, spin-polarised): 39 s on 16 vCPUs (AMD EPYC).", "r²SCAN+SOC single point with density of states (14 atoms, 75 k-points, 600-point k-mesh for the density of states): 2.2 min on 16 vCPUs (Intel Xeon).", "Together these used 2.3 vCPU-hours."]}}